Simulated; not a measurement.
{"formula": "La2Rh3Ga", "space_group": "R-3m", "property": "plasma frequency and Fermi velocity", "method": {"name": "r²SCAN", "program": "The DFT code and BoltzTraP2 26.3.1", "known_error": "In our tests on 28 metals, its plasma frequencies missed the measured ones by 13% in the median and were mostly too high, most of all in the magnets Fe and FeSn, at 1.7 and 2.6 times the measured."}, "notes": ["BoltzTraP2 interpolated the bands from 1469 irreducible k-points. The sums over the Fermi surface are at 300 K, without spin–orbit coupling. The plasma frequency is Drude's, unscreened. All electrons are taken to have one mean free path λ, which isn't calculated. Correlations that make electrons heavier are left out."], "structure": {"cell": {"a": 5.767, "c": 11.912}, "sites": [["La", "6c", 0, 0, 0.3653], ["Rh", "9d", 0.5, 0, 0.5], ["Ga", "3a", 0, 0, 0]], "relaxed_in": "r²SCAN", "starting_structure": "a calculated one from the Alexandria database"}, "values": {"plasma_frequency_eV": 3.69, "rms_fermi_velocity_1e5_m_per_s": 5.11, "resistivity_times_mean_free_path_1e-16_ohm_m2": 19.4, "lowest_plasma_frequency_eV": 3.5, "highest_plasma_frequency_eV": 4.03, "resistivity_times_mean_free_path_along_best_axis_1e-16_ohm_m2": 16.8, "resistivity_times_mean_free_path_along_worst_axis_1e-16_ohm_m2": 21.0}, "ground_state": {"method": "r²SCAN", "program": "dft", "energy_above_hull_meV_per_atom": 0, "magnetic_order": "none"}, "notes_on_the_results": {"notes": ["The plasma frequency is 3.50 eV in the ab plane and 4.03 along c, with a root mean square of 3.69. On their own k-mesh, these sums have 0.38 states per eV and atom at the Fermi level.", "The resistivity times λ is 21.0 × 10⁻¹⁶ Ω m² in the ab plane and 16.8 along c, with a harmonic mean of 19.4."]}, "run_times": {"this_property": ["r²SCAN single point with band energies, 2 runs (6 atoms, 500 k-points): 13 s (bands at 77 k-points) and 19 s (bands at 231 k-points) on 4 vCPUs (AMD EPYC).", "r²SCAN single point with band energies, 5 runs (6 atoms, 500 k-points): from 9 s (bands at 320 k-points) to 15 s (bands at 1,469 k-points) on 16 vCPUs (AMD EPYC), summing to 54 s.", "BoltzTraP2, band interpolation and Boltzmann transport, 4 runs (6 atoms, 4 bands): from 3 s (77 irreducible k-points) to 15 s (1,469 irreducible k-points) on 4 vCPUs (AMD EPYC), summing to 26 s.", "Together these used 18 vCPU-minutes."]}}